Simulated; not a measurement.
{"formula": "Nb2O5", "space_group": "C2", "property": "infrared spectrum", "method": {"name": "r²SCAN, from the harmonic vibrations at Γ and the Born charges", "program": "dft", "known_error": "In our tests of r²SCAN on 200 measured infrared and Raman lines of 41 crystals, half of the frequencies were within 1.6% and nine in ten within 7%, soft ones worst, but no intensity was compared with a measurement."}, "notes": ["By symmetry, the optical modes are 9A + 9B, seen in both Raman and infrared spectra.", "Only a few kinds of bond are examined in naming a mode's motion, so it may also stretch others.", "The lines are at their harmonic, transverse frequencies, and a negative one is imaginary. Stability away from Γ wasn't calculated. Intensities are areas, averaged over directions and for a mole of the formula as it's written. A relative one has the largest as 100. Brackets give the direction of the field that is absorbed. Only the main shares of the kinetic energy are given.", "The remaining notes are on the crystal's structure and ground state.", "The gap in r²SCAN is typically 20 to 30% too narrow, by our tests."], "caution": "Some of these results are doubtful; see the notes after them.", "values": {"infrared_active_lines": 18, "strongest_line_cm-1": 409, "its_intensity_km_per_mol": 2908, "total_intensity_km_per_mol": 9555, "highest_polar_longitudinal_frequency_cm-1": 834, "lines": [{"frequency_cm-1": -17, "symmetry": "B (⊥ b)", "relative_intensity": 29, "raman_active": true, "kinetic_energy": "O 71%, Nb 29%"}, {"frequency_cm-1": 156, "symmetry": "A (∥ b)", "relative_intensity": 0, "raman_active": true, "kinetic_energy": "Nb 95%"}, {"frequency_cm-1": 199, "symmetry": "B (⊥ b)", "relative_intensity": 21, "raman_active": true, "kinetic_energy": "O 90%"}, {"frequency_cm-1": 262, "symmetry": "B (⊥ b)", "relative_intensity": 16, "raman_active": true, "kinetic_energy": "Nb 56%, O 44%"}, {"frequency_cm-1": 272, "symmetry": "A (∥ b)", "relative_intensity": 0, "raman_active": true, "kinetic_energy": "O 90%"}, {"frequency_cm-1": 336, "symmetry": "B (⊥ b)", "relative_intensity": 20, "raman_active": true, "kinetic_energy": "O 86%"}, {"frequency_cm-1": 348, "symmetry": "A (∥ b)", "relative_intensity": 3, "raman_active": true, "kinetic_energy": "Nb 74%, O 26%"}, {"frequency_cm-1": 407, "symmetry": "A (∥ b)", "relative_intensity": 28, "raman_active": true, "kinetic_energy": "O 85%"}, {"frequency_cm-1": 409, "symmetry": "B (⊥ b)", "relative_intensity": 100, "raman_active": true, "kinetic_energy": "O 67%, Nb 33%", "motion": "stretches Nb–O"}, {"frequency_cm-1": 456, "symmetry": "A (∥ b)", "relative_intensity": 11, "raman_active": true, "kinetic_energy": "O 90%"}, {"frequency_cm-1": 479, "symmetry": "B (⊥ b)", "relative_intensity": 12, "raman_active": true, "kinetic_energy": "O 97%", "motion": "stretches Nb–O"}, {"frequency_cm-1": 520, "symmetry": "A (∥ b)", "relative_intensity": 8, "raman_active": true, "kinetic_energy": "O 94%", "motion": "stretches Nb–O"}, {"frequency_cm-1": 523, "symmetry": "A (∥ b)", "relative_intensity": 4, "raman_active": true, "kinetic_energy": "O 90%", "motion": "stretches Nb–O"}, {"frequency_cm-1": 568, "symmetry": "B (⊥ b)", "relative_intensity": 37, "raman_active": true, "kinetic_energy": "O 89%", "motion": "stretches Nb–O"}, {"frequency_cm-1": 671, "symmetry": "B (⊥ b)", "relative_intensity": 3, "raman_active": true, "kinetic_energy": "O 98%", "motion": "stretches Nb–O"}, {"frequency_cm-1": 696, "symmetry": "A (∥ b)", "relative_intensity": 22, "raman_active": true, "kinetic_energy": "O 98%", "motion": "stretches Nb–O"}, {"frequency_cm-1": 742, "symmetry": "A (∥ b)", "relative_intensity": 2, "raman_active": true, "kinetic_energy": "O 92%", "motion": "stretches Nb–O"}, {"frequency_cm-1": 759, "symmetry": "B (⊥ b)", "relative_intensity": 12, "raman_active": true, "kinetic_energy": "O 98%", "motion": "stretches Nb–O"}]}, "structure": {"cell": {"a": 6.089, "b": 5.152, "c": 5.763, "beta": 118.44}, "sites": [["Nb", "4c", 0.1908, 0, 0.7944], ["O", "2a", 0, 0.2421, 0], ["O", "4c", 0.0765, 0.6739, 0.8529], ["O", "4c", 0.1758, 0.0224, 0.4633]], "relaxed_in": "r²SCAN", "starting_structure": "a calculated one from the Materials Project"}, "ground_state": {"method": "r²SCAN", "program": "dft", "energy_above_hull_meV_per_atom": 354, "magnetic_order": "none"}, "notes_on_the_results": {"notes": ["The Born charges, as means over directions and each element's atoms, are 6.01 for Nb and −2.40 for O. A line's dipole needn't follow from the mean Born charges, since their principal values run from 4.57 to 7.68 for Nb and from −4.47 to −0.74 for O.", "The lowest vibration at Γ, at 17i cm⁻¹, is too near zero to tell whether the crystal would distort.", "The remaining notes are on the crystal's structure and ground state.", "The crystal lies 354 meV per atom above another structure of this formula, a measured one (COD 1528678) in space group C2/c."]}, "run_times": {"this_property": ["r²SCAN DFPT Γ-point phonons, permittivity and Born charges with their ground state (7 atoms, 192 k-points, further k-points of its own for the field's response): 3.1 min on 4 vCPUs (AMD EPYC 7571).", "r²SCAN DFPT Γ-point phonons with their ground state (7 atoms, 720 k-points): 5 s on one H100 GPU.", "Together these used 13 vCPU-minutes and 5 s of an H100."]}}